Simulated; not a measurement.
{"formula": "C10H24Br2GeP2", "space_group": "C2/c", "property": "relaxed structure and formation energy", "method": {"name": "r²SCAN+rVV10", "program": "dft", "known_error": "On molecular and organic crystals with hydrogen in our tests, none with a Hubbard U, it put 14 formation energies 0.1 eV per atom below their measured enthalpies, and made volumes 5% too small, on average. Its competing phases and elements may have used any of our builds. Put on one zero, their energies agreed within 0.13 meV per atom in nine of ten, but about one magnetic run in fifty ended in another state."}, "notes": ["The hull is built from a list of measured and predicted phases of these elements, in the same method. Most of those were relaxed by a learned potential and then loosely by DFT, which in a few left the potential's cell as it was.", "The formation energy leaves out zero-point energy, which matters with so much hydrogen.", "The cohesive energy is relative to free atoms, and not to free molecules.", "An organic compound can lie far above the hull and still keep, since its bonds change only over high barriers.", "The groups are judged by their atoms' distances, and leave out bonds to metals.", "A label such as C1 counts that element's sites, in the structure's order.", "Our list of phases has no other structure of this formula, so none was compared.", "In a crystal of molecules, the gap in r²SCAN+rVV10 was typically 35 to 45% narrower than by G₀W₀ in our tests."], "values": {"formation_energy_eV_per_atom": -0.224, "energy_above_hull_meV_per_atom": 43, "cohesive_energy_eV_per_atom": 4.0, "band_gap_eV": 3.93, "gap_is_direct": false, "least_direct_gap_eV": 3.94, "density_g_per_cm3": 1.89, "volume_Å3_per_atom": 9.86, "magnetic_order": "none", "covalent_groups_of_non_metals_per_formula_unit": {"C10H24P2": 1}, "dimensions_of_bonding": 0, "is_polar": false, "nearest_neighbours_Å": {"C–H": 1.09, "C–P": 1.82, "Ge–P": 2.46, "H–Br": 2.7}, "neighbours": {"Ge": "2 P at 2.46 Å (82° apart) and 2 Br at 2.75 Å [GeP₂Br₂, all to one side, with angles of 82, 83, 88 and 169°]", "C1, C2 and C4": "2 H at 1.09 to 1.10 Å (107 to 108° apart), 1 C at 1.52 to 1.53 Å and 1 P at 1.82 to 1.83 Å (C–C–P 110 to 115°)", "C3 and C5": "3 H at 1.09 Å and 1 C at 1.52 to 1.53 Å", "P": "3 C (2 at 1.82 and 1 at 1.83 Å) and 1 Ge at 2.46 Å", "H1, H2, H3, H4, H5, H6, H7, H8, H9, H10, H11 and H12": "1 C at 1.09 to 1.10 Å", "Br": "1 H at 2.70 Å (bonded to another atom) and 1 Ge at 2.75 Å"}, "lowest_mixture_of_other_formulas": [{"formula": "C4H12PBr", "space_group": "P6_3mc", "share_of_atoms": 0.826, "formation_energy_eV_per_atom": -0.288}, {"formula": "CH4", "space_group": "I-43m", "share_of_atoms": 0.081, "formation_energy_eV_per_atom": -0.258, "structure_is_from": "the Materials Project"}, {"formula": "C", "share_of_atoms": 0.057}, {"formula": "Ge19P4Br4", "space_group": "P-43n", "share_of_atoms": 0.036, "formation_energy_eV_per_atom": -0.224, "structure_is_from": "the Materials Project"}], "energy_above_that_mixture_meV_per_atom": 43}, "structure": {"cell": {"a": 11.805, "b": 10.43, "c": 13.703, "beta": 114.27}, "sites": [["Ge", "4e", 0, 0.0209, 0.25], ["C", "8f", 0.0044, 0.1817, 0.018], ["C", "8f", 0.0091, 0.3454, 0.3088], ["C", "8f", 0.0429, 0.2883, 0.9621], ["C", "8f", 0.2246, 0.2275, 0.2119], ["C", "8f", 0.21, 0.3876, 0.8105], ["P", "8f", 0.0581, 0.1996, 0.1624], ["H", "8f", -0.0095, 0.2643, 0.6228], ["H", "8f", -0.0027, 0.3805, 0.5313], ["H", "8f", 0.0343, 0.4293, 0.173], ["H", "8f", 0.0424, 0.0902, 0.0061], ["H", "8f", 0.0964, 0.1713, 0.5138], ["H", "8f", 0.1076, 0.347, 0.3636], ["H", "8f", 0.1434, 0.2993, 0.9935], ["H", "8f", 0.1098, 0.3716, 0.7765], ["H", "8f", 0.2382, 0.3148, 0.1734], ["H", "8f", 0.2274, 0.474, 0.7737], ["H", "8f", 0.2592, 0.2451, 0.298], ["H", "8f", 0.2598, 0.095, 0.104], ["Br", "8f", 0.2265, 0.0471, 0.4204]], "relaxed_in": "r²SCAN+rVV10", "before_relaxation": {"source": "a measured one from the Crystallography Open Database", "space_group": "C2/c", "cell": {"a": 12.343, "b": 10.339, "c": 13.732, "beta": 114.26}, "sites": [["Ge", "4e", 0, 0.0219, 0.25], ["C", "8f", 0.003, 0.187, 0.018], ["C", "8f", 0.009, 0.3494, 0.3089], ["C", "8f", 0.0308, 0.3017, 0.9626], ["C", "8f", 0.2145, 0.2347, 0.2112], ["C", "8f", 0.219, 0.3773, 0.8129], ["P", "8f", 0.0558, 0.2027, 0.1624], ["H", "8f", 0.0008, 0.2852, 0.6145], ["H", "8f", 0.0061, 0.3798, 0.5242], ["H", "8f", 0.0294, 0.4266, 0.1766], ["H", "8f", 0.0389, 0.1084, 0.0024], ["H", "8f", 0.0841, 0.1741, 0.5129], ["H", "8f", 0.0949, 0.353, 0.3558], ["H", "8f", 0.117, 0.3138, 0.9907], ["H", "8f", 0.1342, 0.3565, 0.7854], ["H", "8f", 0.2269, 0.3146, 0.1775], ["H", "8f", 0.2299, 0.4563, 0.7785], ["H", "8f", 0.2476, 0.2492, 0.2894], ["H", "8f", 0.2495, 0.1093, 0.1097], ["Br", "8f", 0.2162, 0.0481, 0.4186]]}}, "measured": ["Measured at 120 K: a = 12.343 Å, b = 10.339 Å, c = 13.732 Å and β = 114.26° (Inorganic Chemistry, 2010; COD 4314600). The relaxed volume is 3.7% smaller. In the measured cell, the relaxed fractional coordinates put every atom but H within 0.21 Å of its measured place, and every H within 0.35 Å. A measured place of H is often rough, above all where it was found with X-rays, which hardly see H and put it too near the atom that it is bonded to."], "notes_on_the_results": {"notes": ["DFT reaches this structure both by itself and after a learned potential has taken the relaxation's first steps. No distortion of lower symmetry was looked for, except any that an order of spins or orbitals brings, so the crystal may be unstable against one.", "The strongest bonds, judged by their lengths, form separate GeC₁₀P₂H₂₄Br₂ groups, and the shortest contact between those is H–H at 2.10 Å. Between atoms other than H it is C–C at 3.56 Å.", "The formation energy is relative to diamond Ge, graphite, black P (measured enthalpies usually start from red P or else from white P, which lies higher), H₂ molecules and solid Br₂.", "No moments survive from a start with parallel spins.", "The band gap is indirect, from a point near k = (0, 0.66, 0) to a point near k = (0.58, 0.02, −0.43). The least direct gap lies at a point near k = (0.59, 0, −0.48). Here k is in the reciprocal axes of the conventional cell."]}, "run_times": {"relaxation_and_ground_state": ["The learned potential PET-MAD, first guess at the structure, which DFT may not use (78 atoms): 32 s on 4 vCPUs (Intel Xeon).", "r²SCAN+rVV10 single point, 2 runs (78 atoms, spin-polarised): 13 s (15 k-points) and 16 s (16 k-points) on 16 vCPUs (AMD EPYC).", "r²SCAN+rVV10 relaxation, 4 runs (78 atoms): from 12 s (18 k-points, 2 steps) to 77 s (15 k-points, 15 steps) on 16 vCPUs, summing to 2.3 min.", "r²SCAN+rVV10 single point with band energies, 3 runs (78 atoms, 18 k-points): from 19 s (bands at 30 k-points) to 29 s (bands at 55 k-points) on 16 vCPUs (AMD EPYC), summing to 73 s.", "Together these used 66 vCPU-minutes."]}}